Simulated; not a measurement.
{"formula": "NiB", "space_group": "Cmcm", "property": "relaxed structure and ground state", "method": {"name": "PBE", "program": "VASP 6.6.1", "in_general": "The crystal is relaxed with density functional theory in VASP, a plane-wave PAW code, using PBE, a GGA functional, with spin. DFT starts from a learned potential's guess (PET-MAD or PET-OMat) where that lies near the starting structure, and from the starting structure too where the guess goes far. A few collinear magnetic orders are tried wherever a moment survives, and the relaxation keeps the starting symmetry unless such an order lowers it. All this is at 0 K, for perfectly ordered crystals, without zero-point energy, spin–orbit coupling, a Hubbard U or long-range dispersion forces. VASP gives the energies, forces and stresses, and our own optimiser moves the atoms and the cell, with the stress corrected for the finite cutoff."}, "values": {"volume_Å3_per_atom": 8.1, "density_g_per_cm3": 7.12, "formation_energy_eV_per_atom": -0.239, "band_gap_eV": 0.0, "magnetic_order": "none"}, "structure": {"cell": {"a": 2.95, "b": 7.366, "c": 2.983}, "sites": [["Ni", "4c", 0, 0.147, 0.25], ["B", "4c", 0, 0.4332, 0.25]], "relaxed_in": "PBE", "starting_structure": "a measured one from the Crystallography Open Database", "before_relaxation": {"space_group": "Cmcm", "cell": {"a": 2.925, "b": 7.396, "c": 2.966}, "sites": [["Ni", "4c", 0, 0.146, 0.25], ["B", "4c", 0, 0.44, 0.25]]}}, "measured": ["Measured at an unlisted temperature: a = 2.925 Å, b = 7.396 Å and c = 2.966 Å (Wyckoff, Crystal Structures, volume 1, 1963; COD 9008947). The relaxed volume is 1.0% larger. In the measured cell, the relaxed fractional coordinates put every atom within 0.05 Å of its measured place."], "notes_on_the_results": {"notes": ["Relaxed NiB: space group Cmcm, 4 atoms in the primitive cell, 8.10 Å³ per atom, 7.12 g/cm³", "Neighbours: Ni has 7 B (1 at 2.11, 2 at 2.16 and 4 at 2.18 Å) and 6 Ni (4 at 2.59 and 2 at 2.63 Å). B has 2 B at 1.79 Å (113° apart) and 7 Ni (1 at 2.11, 2 at 2.16 and 4 at 2.18 Å).", "Formation energy: −0.239 eV per atom, from ferromagnetic fcc Ni (space group Fm-3m) and α-rhombohedral B (space group R-3m).", "Magnetism: no moments. No lower state came from starting with parallel spins.", "Band gap (PBE): none, so it is a metal. Its electrons could fill whole bands, but these overlap the next by at least 1.89 eV. The density of states at the Fermi level, averaged over about 0.1 eV, is 0.28 per eV per atom."]}, "run_times": {"this_calculation": ["VASP, PBE single point, 3 runs (4 atoms, light settings): from 9 s (160 k-points, spin-polarised) to 17 s (864 k-points, spin-polarised) on 16 vCPUs (Intel Xeon), summing to 36 s.", "The learned potential PET-OMat, finite-difference Hessian to precondition DFT's relaxation, 2 runs (4 atoms): 6 to 7 s each on 4 vCPUs (AMD EPYC).", "VASP, PBE relaxation, 2 runs (4 atoms, 3 steps): 34 s (560 k-points) and 78 s (3,600 k-points) on 16 vCPUs.", "VASP, PBE single point with band energies (4 atoms, 1,440 k-points, bands at 518 k-points): 32 s on 16 vCPUs (AMD EPYC).", "Together these used 49 vCPU-minutes."]}}